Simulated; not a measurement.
{"conductor": "Al (fcc)", "boundary": "Σ11 (995)/(-3 -3 13)[1-10] asymmetric tilt boundary", "disorientation_deg": 50.5, "series": ["The resistance of grain boundaries in Al (fcc): the misorientation of the (113) twin, on other planes through [1-10]", "The resistance of the Σ11 (995)/(-3 -3 13)[1-10] asymmetric tilt boundary in cubic conductors"], "method": "Landauer transmission at zero bias between two semi-infinite perfect crystals, from plane-wave PAW DFT in our DFT code, in r²SCAN, PBEsol and LAK (the meta-GGA of Lebeda, Aschebrock and Kümmel), all on one structure. The junction's potential comes from a slab of 199 atoms, with about 15 Å or more of each crystal, k-points that span 38 Å or more, a Gaussian smearing of 0.1 eV and no search for lower electronic states. Each crystal's potential comes from a bulk run of its own. The plane waves fade out smoothly around 300 eV in r²SCAN, 300 eV in PBEsol and 570 eV in LAK. The conductance per area, G, is averaged over the electrons' energies at 300 K, with the atoms at rest, and is summed over 564 inequivalent k-points in r²SCAN, which the program refined. With G₁ and G₂ the perfect crystals' ballistic conductances, the specific resistance is 1/G − (1/G₁ + 1/G₂)/2, a formula that takes the arriving electrons' directions to be randomised. 1 fΩ m² is 10⁻¹⁵ Ω m². In r²SCAN, PBEsol and LAK we left out the program's second self-consistent run, at 300 K and on refined k-points.", "structure_found_by": "The clean boundary is flat, ordered and at 0 K. 6,703 trials on interatomic potentials, ranked by the learned potential PET-MAD, proposed its forms. r²SCAN relaxed the best in a periodic bicrystal, whose boundaries are about 16 Å apart, and this is the lowest that ended soundly, or the simplest that ties with it. It was then set between two perfect crystals at r²SCAN's lattice, which were held at the offset of that bicrystal's grains, and r²SCAN relaxed the 29 Å between them again, in a slab with about 7 Å or more of each.", "tests": "On 15 ordered grain boundaries in 11 conductors, 25 Å of each crystal in the slab changed the resistance by at most 0.5%. Relaxing a region about 10 Å thicker around each of those boundaries changed its resistance by at most 2%. As a second code, SIESTA with TBtrans repeated 200 of our smaller ordered boundaries in PBEsol, on the same structures and by the same formula. Of those, 95 had a guest, and 183 were drawn at random. It gave no result on 2 more. Our DFT code's whole resistance differed from SIESTA's by a median 1.3%, and by at most 20%.", "lab_check": "This method missed its lab check. As a share of what measured polycrystals show for each boundary crossed, which is itself uncertain by up to twofold, the median resistance of clean coincidence boundaries was about 90% in Al, 20% in Cu and 20% in Ni. Against less certain measurements it was about 50% in Au and 80% in Mo. Aluminium's coherent twin resisted 9 times as much as in its one measurement, in each of two programs. Earlier studies by this method missed too, as real boundaries in bulk metals resisted more than the calculated ones.", "doubts": ["Some of these results are doubtful; see the notes after them."], "results": {"r²SCAN": {"specific_resistance_fOhm_m2": 0.404, "conductance_per_fOhm_m2": 0.9013, "perfect_crystal's_ballistic_conductance_per_fOhm_m2": {"lower grain": 1.38, "upper grain": 1.45}, "percent_of_channels_reflected": {"lower grain": 34.8, "upper grain": 38.0}, "percent_that_must_reflect_for_want_of_a_channel_at_the_same_wavevector_of_this_cell": {"lower grain": 6.0, "upper grain": 11.0}, "program's_estimate_of_the_k_sum's_error_in_the_conductance_percent": 0.6}, "PBEsol": {"specific_resistance_fOhm_m2": 0.354, "conductance_per_fOhm_m2": 0.9772, "perfect_crystal's_ballistic_conductance_per_fOhm_m2": {"lower grain": 1.46, "upper grain": 1.53}, "percent_of_channels_reflected": {"lower grain": 33.2, "upper grain": 35.9}, "percent_that_must_reflect_for_want_of_a_channel_at_the_same_wavevector_of_this_cell": {"lower grain": 6.0, "upper grain": 10.0}, "program's_estimate_of_the_k_sum's_error_in_the_conductance_percent": 0.7}, "LAK": {"specific_resistance_fOhm_m2": 0.418, "conductance_per_fOhm_m2": 0.8792, "perfect_crystal's_ballistic_conductance_per_fOhm_m2": {"lower grain": 1.36, "upper grain": 1.43}, "percent_of_channels_reflected": {"lower grain": 35.1, "upper grain": 38.4}, "percent_that_must_reflect_for_want_of_a_channel_at_the_same_wavevector_of_this_cell": {"lower grain": 6.0, "upper grain": 11.0}, "program's_estimate_of_the_k_sum's_error_in_the_conductance_percent": 0.6}}, "range_across_methods_as_percent_of_their_mean": 16.4, "resistivity_that_one_such_boundary_across_a_line_every_10_nm_would_add_uOhm_cm": {"r²SCAN": 4.04, "PBEsol": 3.54, "LAK": 4.18}, "copper_calculated_likewise": {"boundary": "Σ11 (995)/(-3 -3 13)[1-10] asymmetric tilt boundary", "specific_resistance_fOhm_m2": {"r²SCAN": 0.156, "PBEsol": 0.155, "LAK": 0.16}, "this_boundary's_over_that": {"r²SCAN": 2.6, "PBEsol": 2.3, "LAK": 2.6}}, "the_boundary": {"about": "In r²SCAN, for the clean boundary in the periodic bicrystal. A bond joins atoms within 3.41 Å. An atom is disturbed if its neighbours lie, as a root mean square, over a tenth of the shortest bond from their places in either grain.", "lattice_constants_A": [3.995, 3.995, 3.995], "energy_J_m2": 0.513, "excess_volume_A3_per_A2": 0.33, "repeat's_area_A2": 54.6, "the_boundary's_plane_is": "no mirror or glide plane", "disturbed_atoms_per_nm2": 31.2, "net_bonds_missing_per_nm2": 12.8, "shortest_distances_A": {"bicrystal": {"Al–Al": 2.59}, "bulk": {"Al–Al": 2.82}}}, "its_electrons": {"method": "r²SCAN", "percent_reflected_at_0.15_eV_below_the_Fermi_level_at_it_and_0.15_eV_above": [36, 37, 35]}, "structure": {"repeat_in_the_plane_A": [[2.8246, 0.0, 0.0], [-1.4123, 19.3132, 0.0]], "lower_crystal": {"fills_the_heights_below_A": 2.434, "vectors_A": [[-2.8246, 0.0, 0.0], [1.4123, -19.3132, 0.0], [0.0, -8.4689, 0.2921]], "atoms_A": [["Al", -0.706, 13.891, 8.423]]}, "atoms_between_A": [["Al", 0.706, 9.461, 2.59], ["Al", 0.706, 0.973, 2.885], ["Al", -0.706, 11.828, 3.189], ["Al", 2.118, 3.349, 3.453], ["Al", 0.706, 14.195, 3.767], ["Al", 0.706, 5.727, 4.032], ["Al", -0.706, 16.563, 4.342], ["Al", 2.118, 8.115, 4.626], ["Al", 0.706, 18.931, 4.927], ["Al", 0.706, 10.491, 5.235], ["Al", 0.706, 1.999, 5.488], ["Al", -0.706, 12.86, 5.833], ["Al", 2.118, 4.388, 6.069], ["Al", 0.706, 15.225, 6.409], ["Al", 0.706, 6.784, 6.652], ["Al", -0.706, 17.591, 6.986], ["Al", 2.118, 9.167, 7.267], ["Al", 2.118, 0.656, 7.544], ["Al", 0.706, 11.528, 7.886], ["Al", 0.706, 3.03, 8.087], ["Al", -0.706, 13.891, 8.48], ["Al", 2.118, 5.437, 8.668], ["Al", 0.706, 16.251, 9.051], ["Al", 0.706, 7.828, 9.276], ["Al", -0.706, 18.63, 9.607], ["Al", -0.706, 10.185, 9.941], ["Al", 2.118, 1.688, 10.165], ["Al", 0.706, 12.554, 10.542], ["Al", 0.706, 4.059, 10.642], ["Al", -0.706, 14.911, 11.142], ["Al", 2.118, 6.487, 11.271], ["Al", 0.706, 17.298, 11.664], ["Al", 0.706, 8.811, 11.977], ["Al", 0.706, 0.372, 12.238], ["Al", -0.706, 11.225, 12.602], ["Al", 2.118, 2.742, 12.778], ["Al", 0.706, 5.08, 13.147], ["Al", 0.706, 13.566, 13.249], ["Al", -0.706, 15.997, 13.75], ["Al", 2.118, 7.376, 14.052], ["Al", 0.706, 18.377, 14.269], ["Al", 0.706, 9.861, 14.564], ["Al", 0.706, 1.588, 14.891], ["Al", -0.706, 12.258, 15.43], ["Al", 0.706, 5.196, 15.723], ["Al", 0.706, 14.71, 15.815], ["Al", 0.706, 7.869, 16.445], ["Al", -0.706, 17.013, 16.447], ["Al", 2.118, 0.036, 16.787], ["Al", 2.118, 3.11, 16.906], ["Al", 0.706, 10.531, 17.205], ["Al", 2.118, 5.939, 17.946], ["Al", 0.706, 13.165, 17.982], ["Al", 0.706, 1.39, 18.61], ["Al", 0.706, 15.937, 18.647], ["Al", 2.118, 8.618, 18.739], ["Al", 0.706, 4.0, 19.324], ["Al", -0.706, 11.3, 19.534], ["Al", 0.706, 18.602, 19.712], ["Al", 0.706, 6.681, 20.245], ["Al", -0.706, 14.02, 20.274], ["Al", 2.118, 2.045, 20.859], ["Al", 0.706, 9.366, 21.057], ["Al", -0.706, 16.655, 21.137], ["Al", 2.118, 4.71, 21.676], ["Al", 0.706, 12.068, 21.843], ["Al", 0.706, 0.004, 22.127], ["Al", 2.118, 7.401, 22.546], ["Al", 0.706, 14.727, 22.663], ["Al", 0.706, 2.724, 23.137], ["Al", -0.706, 10.096, 23.365], ["Al", 0.706, 17.372, 23.561], ["Al", 0.706, 5.421, 23.993], ["Al", -0.706, 12.774, 24.191], ["Al", 2.118, 0.733, 24.507], ["Al", 0.706, 8.122, 24.853], ["Al", -0.706, 15.432, 25.047], ["Al", 2.118, 3.442, 25.45], ["Al", 0.706, 10.81, 25.693], ["Al", -0.706, 18.091, 25.946], ["Al", 2.118, 6.143, 26.309], ["Al", 0.706, 13.482, 26.54], ["Al", 0.706, 1.461, 26.859], ["Al", 2.118, 8.835, 27.168], ["Al", 0.706, 16.144, 27.414], ["Al", 0.706, 4.164, 27.763], ["Al", -0.706, 11.521, 28.028], ["Al", 0.706, 18.817, 28.311], ["Al", 0.706, 6.861, 28.63], ["Al", -0.706, 14.191, 28.899], ["Al", 2.118, 2.191, 29.2], ["Al", 0.706, 9.549, 29.494], ["Al", -0.706, 16.862, 29.765], ["Al", 2.118, 4.886, 30.081], ["Al", 0.706, 12.23, 30.364], ["Al", 0.706, 0.234, 30.649], ["Al", 2.118, 7.578, 30.946]], "upper_crystal": {"fills_the_heights_above_A": 31.098, "vectors_A": [[2.8246, 0.0, 0.0], [-1.4123, 19.3132, 0.0], [-1.4123, 7.3328, 0.2921]], "atoms_A": [["Al", 0.706, 8.095, 24.818]]}}, "notes_on_the_results": {"doubts": ["A lower candidate was set aside, since its grains had distorted to their middles or its relaxation hadn't ended."]}, "run_times": ["r²SCAN relaxation between two leads, in our DFT code (145 atoms): 10 s on one H100.", "r²SCAN transmission in our DFT code (199 atoms): 1,418 s on 32 vCPUs (AMD EPYC).", "PBEsol transmission in our DFT code (199 atoms): 892 s on 32 vCPUs (AMD EPYC).", "LAK transmission in our DFT code (199 atoms): 1,989 s on 32 vCPUs (AMD EPYC)."]}